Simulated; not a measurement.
{"molecule": "VF3", "what": "How vanadium trifluoride ionises, takes up an electron and breaks into ions, in the gas", "formula": "F3V", "about": "Each species is calculated as one molecule in vacuum, in its lowest form found. Molecules are chosen to fill series, and some have never been made.", "series": ["The ions of MF3, in the gas", "The ions of VX3, in the gas", "The ions of VFₙ, in the gas", "Ions by the loss of F from MF3, in the gas", "Ions by the loss of X from VX3, in the gas", "Ions by the loss of F from VFₙ, in the gas"], "method": {"program": "PySCF 2.15.1, with density fitting. Our own code converges most of its orbitals, by direct minimisation, moves the atoms, and does some of its sums in a faster order.", "structures": "Relaxed in ωB97X-D3(BJ) and def2-TZVP (def2-SVP on C and H past 12 atoms), with core potentials beyond Kr, and with diffuse s and p functions for an anion. Differences of its forces gave the harmonic vibrations. Hirshfeld's charges and spins rest on spherical, spin-restricted Hartree–Fock atoms in their ground configurations, with fractional fillings.", "search": "A neutral's shapes, conformers and spins were searched with the learned potential OrbMol-v2, and then with DFT. Each ion was relaxed in its likely spins, first in def2-SVP, from the neutral's structure, from forms that the potential proposed and, with up to 8 atoms, from stretched and bent ones. It's the lowest form that any start reached, even if its bonds changed. Other isomers weren't searched for, and may lie lower.", "energies": "Differences of single points on those structures, with all electrons and scalar relativity (X2C), in x2c-TZVPPall with diffuse s, p and d functions (on H, x2c-TZVPall with a diffuse s). Each electronic state is the lowest found in ωB97X-D3(BJ), and the other methods start from it. Open shells are unrestricted, and so is a singlet where that was found to lower it. The main method is ωB97M-V, whose VV10 term is added after convergence, and B2GP-PLYP is a double hybrid. Each species has the spin that is lowest in ωB97M-V, unless all three other functionals put another lower. PBE0, and r²SCAN more so, tend to spread a hole or an extra electron too widely, which makes such ions too stable. An anion counts only if it holds its electron, in ωB97M-V and at its own structure, since the energy of one that doesn't depends on the basis.", "CCSD(T)": "On BHandHLYP's determinant of the same state, in x2c-QZVPPall with diffuse s to f functions (on H, x2c-TZVPPall with diffuse s and p). The empty orbitals are cut to the natural ones with fillings over about 10⁻⁴, and MP2 adds the rest. The valence is correlated, with the outer core of groups 1 to 12 and the filled d shell of groups 13 and 14. It isn't extrapolated to a complete basis.", "shared_terms": "Every method's value includes the same spin–orbit shift, from two-component X2C with Boettger's screening, in a split-valence basis, with 30% exact and 70% non-collinear Slater exchange, whose spin part is scaled where a transition metal's spin would otherwise change. In tests that scaling itself lowered a state by up to 0.14 eV (2% of an ionisation energy), and which states had it isn't recorded. The shift can also miss much of a degenerate level's lowering, which matters most in small radicals of heavy metals. Adiabatic values and thresholds are for 0 K, with the same unscaled zero-point energies. Vertical ones have none. An affinity is positive where the anion lies below the neutral.", "neutrals_whose_search_was_refined_in_PBE0-D3(BJ)_in_dft": ["VF3", "VF2"]}, "checks_against_measurements": ["On 24 measured vertical ionisation energies of transition metals' compounds (d⁰ and d¹⁰ halides and oxides, metallocenes and two carbonyls), ωB97M-V is off by a mean of 0.22 eV (2.3%), which passes the limit of 5% that was set beforehand, as do its trends. It had no case like this one, so this counts as unchecked.", "On 23 measured adiabatic ionisation energies of transition metals' compounds (small oxides, carbonyls, Cp compounds and three monofluorides), ωB97M-V is off by a mean of 0.22 eV (2.9%), which passes the limit of 5% that was set beforehand, as do its trends. It had no case like this one, so this counts as unchecked.", "On 36 measured adiabatic electron affinities of transition metals' compounds (mostly oxides and carbonyls, with only two halides), ωB97M-V is off by a mean of 0.20 eV (9.8%), which passes the limit of 12% that was set beforehand, as do its trends. It had no case like this one, so this counts as unchecked.", "On 14 measured vertical detachment energies (two thirds of them of metal halides' closed-shell anions), ωB97M-V is off by a mean of 0.13 eV (2.7%), but that is too few to judge. It gave no value for 1 more. Its mean signed error is -2.0%, and its largest is 0.22 eV. Its differences between related molecules are 17% off, and 5 of the 5 that are clearly not zero have the right sign. The other methods' mean errors are PBE0-D3(BJ) 11.1% on 14, r²SCAN-D4 15.0% on 14, B2GP-PLYP-D3(BJ) 5.4% on 14, CCSD(T) 1.2% on 14.", "On 16 measured thresholds of dissociative ionisation (of halomethanes, three hydrides and three carbonyls), ωB97M-V is off by a mean of 0.25 eV (2.1%), which passes the limit of 3% that was set beforehand, as do its trends. It had no case like this one, so this counts as unchecked.", "Vertical affinities and the other thresholds have no check of their own."], "check_of_the_search": "120 of these molecules, of up to 25 atoms, were drawn at random and calculated again from other starts, with twice the search. Of 63 main-group ones, 59 kept their ionisation energies and adiabatic affinity within 0.05 eV (about 0.5% of an ionisation energy), and in 1 a value changed by over 0.2 eV or only one search found the ion. Of 57 with a transition metal, 54 kept their ionisation energies and adiabatic affinity within 0.05 eV (about 0.5% of an ionisation energy), and in none a value changed by over 0.2 eV or only one search found the ion.", "check_in_a_second_code": "Psi4 1.11 repeated ωB97M-V's single points for 56 small molecules drawn at random, from its own first guess and with no search for the electronic state. Of 99 adiabatic ionisation energies and affinities, 88 agree within 0.02 eV (about 0.2% of an ionisation energy, or 1% of an affinity), and 9 differ by over 0.1 eV. In 8 of those Psi4's total energies are the higher, as they would be if it stopped in a higher state. The median difference is 0.3 meV. ", "doubts": ["Some of these results are doubtful; see the notes after them."], "ionisation": {"vertical_ionisation_energy": {"eV": {"ωB97M-V": 10.66, "PBE0-D3(BJ)": 10.58, "r²SCAN-D4": 10.02, "B2GP-PLYP-D3(BJ)": 10.37, "CCSD(T)": 10.49}, "agreement": "They agree on its sign, and span 0.64 eV (6% of ωB97M-V's).", "of_which_eV": {"spin–orbit": 0.0}}, "adiabatic_ionisation_energy": {"eV": {"ωB97M-V": 10.21, "PBE0-D3(BJ)": 10.11, "r²SCAN-D4": 9.64, "B2GP-PLYP-D3(BJ)": 10.02, "CCSD(T)": 10.11}, "agreement": "They agree on its sign, and span 0.57 eV (6% of ωB97M-V's).", "of_which_eV": {"zero-point": 0.04, "spin–orbit": 0.0}}, "the_ion's_relaxation_from_the_neutral's_structure_in_ωB97M-V_eV": -0.49, "the_orbital_that_is_emptied_in_ωB97M-V": {"percent_on": {"V 3d": 79, "F 2p": 17, "beyond the free atoms' filled and partly filled shells": 4}, "rms_radius_Å": 1.0, "without_that_electron_it_is_a": "doublet"}}, "attachment": {"vertical_electron_affinity": {"eV": {"ωB97M-V": 1.27, "PBE0-D3(BJ)": 1.35, "r²SCAN-D4": 1.18, "B2GP-PLYP-D3(BJ)": 1.33, "CCSD(T)": 1.31}, "agreement": "They agree on its sign, and span 0.17 eV (13% of ωB97M-V's).", "of_which_eV": {"spin–orbit": 0.0}}, "adiabatic_electron_affinity": {"eV": {"ωB97M-V": 1.79, "PBE0-D3(BJ)": 1.74, "r²SCAN-D4": 1.52, "B2GP-PLYP-D3(BJ)": 1.78, "CCSD(T)": 1.73}, "agreement": "They agree on its sign, and span 0.27 eV (15% of ωB97M-V's).", "of_which_eV": {"zero-point": 0.03, "spin–orbit": 0.0}}, "anion's_vertical_detachment_energy": {"eV": {"ωB97M-V": 2.35, "PBE0-D3(BJ)": 2.39, "r²SCAN-D4": 2.15, "B2GP-PLYP-D3(BJ)": 2.35, "CCSD(T)": 2.37}, "agreement": "They agree on its sign, and span 0.24 eV (10% of ωB97M-V's).", "of_which_eV": {"spin–orbit": 0.0}}, "the_ion's_relaxation_from_the_neutral's_structure_in_ωB97M-V_eV": -0.49, "the_extra_electron's_orbital_in_the_relaxed_anion_in_ωB97M-V": {"percent_on": {"V 3d": 72, "V 4s": 26}, "rms_radius_Å": 1.4, "without_that_electron_it_is_a": "triplet"}}, "breaking": {"a_threshold_is": "The least energy that an electron has to bring, for two parts at rest in their lowest forms. An ion can appear later than that, since no barrier or rate of breaking is calculated, and attachment happens only at the molecule's resonances, which aren't calculated either. A negative threshold means that the step gives out energy. To break a bond into neutrals or an ion pair, an electron usually has to excite the molecule first, which can take several eV more than the energy given. Only the breaks that are listed were calculated, and another, such as one within a ligand or the loss of H2 or HX, may need less.", "breaks": [{"parts": [{"species": "VF2", "name": "vanadium difluoride", "spins": {"VF2": "quartet"}, "notes": ["Its ions weren't calculated here."]}, {"species": "F", "name": "fluorine atom", "spins": {"F": "doublet", "F⁺": "triplet", "F⁻": "singlet"}, "in_ωB97M-V_eV": {"adiabatic ionisation energy": 17.43, "adiabatic electron affinity": 3.34}}], "thresholds": [{"bond dissociation energy at 0 K": "VF3 → VF2 + F", "eV": {"ωB97M-V": 5.13, "PBE0-D3(BJ)": 5.05, "r²SCAN-D4": 5.38, "B2GP-PLYP-D3(BJ)": 5.07, "CCSD(T)": 5.23}, "agreement": "They agree on its sign, and span 0.33 eV (6% of ωB97M-V's).", "of_which_eV": {"zero-point": -0.08, "spin–orbit": 0.0}}, {"dissociative ionisation": "e⁻ + VF3 → VF2 + F⁺ + 2 e⁻", "eV": {"ωB97M-V": 22.56, "PBE0-D3(BJ)": 22.48, "r²SCAN-D4": 22.9, "B2GP-PLYP-D3(BJ)": 22.44, "CCSD(T)": 22.56}, "agreement": "They agree on its sign, and span 0.46 eV (2% of ωB97M-V's).", "of_which_eV": {"zero-point": -0.08, "spin–orbit": 0.0}, "dissociation_energy_of_VF3⁺_into_these_in_ωB97M-V_eV": 12.35}, {"dissociative attachment": "e⁻ + VF3 → VF2 + F⁻", "eV": {"ωB97M-V": 1.8, "PBE0-D3(BJ)": 1.83, "r²SCAN-D4": 2.09, "B2GP-PLYP-D3(BJ)": 1.72, "CCSD(T)": 1.89}, "agreement": "They agree on its sign, and span 0.37 eV (21% of ωB97M-V's).", "of_which_eV": {"zero-point": -0.08, "spin–orbit": 0.0}, "dissociation_energy_of_VF3⁻_into_these_in_ωB97M-V_eV": 3.59}]}], "notes": ["Some or all of the channels that give an ion of VF2 are missing here, and they may need much less than those given."]}, "structures": [{"species": "VF3", "spin": "triplet", "⟨S²⟩_in_ωB97M-V": 2.01, "spins_relaxed": ["singlet", "triplet"], "in_ωB97X-D3(BJ)": {"parts": [{"part": "V", "count": 1, "Hirshfeld_charge_e": 0.72, "Hirshfeld_spin": 1.92}, {"part": "F", "count": 2, "distances_Å": {"V–F": 1.754}, "Hirshfeld_charge_e": -0.25, "Hirshfeld_spin": 0.04}, {"part": "F", "count": 1, "distances_Å": {"V–F": 1.741}, "Hirshfeld_charge_e": -0.23, "Hirshfeld_spin": 0.0}], "angles_degrees": {"F–V–F": [112, 124]}, "zero_point_energy_eV": 0.161, "harmonic_wavenumbers_cm⁻¹": "117 146 190 675 679 786", "atoms_Å": "V 0.000 0.000 0.000; F 0.237 1.025 -1.404; F 1.218 -0.300 1.207; F -1.613 -0.688 0.040"}}, {"species": "VF3⁺", "spin": "doublet", "⟨S²⟩_in_ωB97M-V": 0.75, "starts_relaxed": {"by the learned potential": 22, "by DFT": 7}, "in_ωB97X-D3(BJ)": {"parts": [{"part": "V", "count": 1, "Hirshfeld_charge_e": 1.15, "Hirshfeld_spin": 0.99}, {"part": "F", "count": 3, "distances_Å": {"V–F": 1.659}, "Hirshfeld_charge_e": -0.05, "Hirshfeld_spin": 0.0}], "angles_degrees": {"F–V–F": [116]}, "zero_point_energy_eV": 0.197, "harmonic_wavenumbers_cm⁻¹": "133 196 204 830 906 908", "atoms_Å": "V 0.000 0.000 0.000; F 0.406 0.715 -1.441; F 1.271 -0.560 0.907; F -1.348 -0.968 -0.033"}}, {"species": "VF3⁻", "spin": "quartet", "⟨S²⟩_in_ωB97M-V": 3.76, "spins_relaxed": ["doublet", "quartet"], "starts_relaxed": {"by the learned potential": 36, "by DFT": 14}, "in_ωB97X-D3(BJ)": {"parts": [{"part": "V", "count": 1, "Hirshfeld_charge_e": 0.19, "Hirshfeld_spin": 2.86}, {"part": "F", "count": 3, "distances_Å": {"V–F": 1.875}, "Hirshfeld_charge_e": -0.4, "Hirshfeld_spin": 0.05}], "angles_degrees": {"F–V–F": [119]}, "zero_point_energy_eV": 0.129, "harmonic_wavenumbers_cm⁻¹": "114 146 152 495 586 587", "atoms_Å": "V 0.000 0.000 0.000; F 0.427 1.008 -1.522; F 1.358 -0.466 1.205; F -1.629 -0.925 0.054"}}], "notes_on_the_results": {"doubts": ["CCSD(T) is unsure, since its triples move it by 0.91 eV for the vertical ionisation energy (and over 0.6 eV for the adiabatic ionisation energy)."]}, "run_times": ["ωB97X-D3(BJ) relaxations of a neutral species, with its vibrations, and its single points in four functionals and with spin–orbit coupling, and its ions at that structure, its Hartree–Fock orbitals and its dipole in small fields, in PySCF, 2 runs (1 to 4 atoms): 14 to 424 s each on 4 vCPUs (AMD EPYC).", "CCSD(T) in a quadruple-zeta basis, in PySCF, 6 runs (4 atoms): 186 to 423 s each on 16 vCPUs (AMD EPYC, Intel Xeon).", "search over the ions' shapes, conformers and spins, with the learned potential OrbMol-v2 (4 atoms): 16 s on 4 vCPUs (AMD EPYC).", "ωB97X-D3(BJ) relaxations of a cation, with its vibrations, and its single points in four functionals and with spin–orbit coupling, in PySCF, 2 runs (1 to 4 atoms): 10 to 224 s each on 4 vCPUs (AMD EPYC).", "ωB97X-D3(BJ) relaxations of an anion, with its vibrations, and its single points in four functionals and with spin–orbit coupling, in PySCF, 2 runs (1 to 4 atoms): 13 to 416 s each on 4 vCPUs (AMD EPYC).", "ωB97X-D3(BJ) relaxations of a neutral species, with its vibrations, and its single points in four functionals and with spin–orbit coupling, in PySCF (3 atoms): 152 s on 4 vCPUs (AMD EPYC).", "CCSD(T) in a quadruple-zeta basis, in PySCF (3 atoms): 135 s on 8 vCPUs (AMD EPYC).", "CCSD(T) in a quadruple-zeta basis, in PySCF, 3 runs (1 atoms): 7 to 8 s each on 4 vCPUs (AMD EPYC)."]}